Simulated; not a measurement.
{"formula": "V3Te4", "space_group": "C2/m", "property": "dilute substitutional solute", "of": {"solute": "Cu"}, "method": {"name": "r²SCAN supercell, relaxed in a fixed cell and corrected for its strain", "program": "dft", "known_error": "In pure non-magnetic metals, plain r²SCAN missed 22 measured heats of solution by 0.13 eV on average and up to 0.5, 32 changes of volume by 0.6 Å³ and up to 3.8, with transition metals' the worst, and 18 bindings with a vacancy by 0.07 eV and up to 0.2, and all three heats at saturation were 0.3 to 0.7 eV too high; no compound was checked; no magnet was checked in this functional."}, "notes": ["One atom of Cu took the place of one of V or Te in a ferromagnetic supercell of 56 atoms that repeats every 10.6 Å, and the atoms were relaxed in the fixed cell. Each of four unlike sites was calculated.", "An element's sites are numbered in the order in which the structure lists them.", "The values leave out spin–orbit coupling.", "The remaining notes are on the crystal's structure and ground state.", "r²SCAN can give a metal moments that are too large, or that the real one lacks, and can choose the wrong order.", "r²SCAN's large moments on V made several metals' volumes over 5% too large in our tests."], "caution": "The crystal's structure or ground state is in some doubt; see the notes after the results.", "structure": {"cell": {"a": 14.035, "b": 3.998, "c": 6.931, "beta": 118.02}, "sites": [["V", "2a", 0, 0, 0], ["V", "4i", 0.2571, 0, 0.2873], ["Te", "4i", 0.1134, 0, 0.4518], ["Te", "4i", 0.3647, 0, 0.0253]], "relaxed_in": "r²SCAN", "starting_structure": "a measured one from the Crystallography Open Database"}, "values": {"replaces": "V", "site": ["V", "2a", 0, 0, 0], "heat_of_solution_from_its_element_eV": 0.37, "chemical_potential_of_the_replaced_atom_for_that_heat_from_its_element_eV": -0.92, "heat_of_solution_at_saturation_eV": 0.4, "change_of_volume_Å3_per_solute_atom": -4.6, "solute_moment_μB": -0.1}, "ground_state": {"method": "r²SCAN", "program": "dft", "energy_above_hull_meV_per_atom": 0, "magnetic_order": "ferromagnetic", "kind_of_order_is_decided_in_this_method": false}, "notes_on_the_results": {"notes": ["Its heat of solution on V1 is 0.37 eV, counted from fcc Cu (space group Fm-3m). That is for the growth of the host that favours the solute most, with a chemical potential, counted from the element at 0 K, of −0.92 eV for V, in equilibrium with solid VTe₂ (structure by analogy). The heat would be 0.49 eV on V2, 2.47 eV on Te1 and 2.71 eV on Te2, in the growth that favours each. At saturation the heat on V1 is 0.40 eV, with chemical potentials, counted from the elements at 0 K, of −0.04 eV for Cu and −0.92 eV for V, in equilibrium with solid VTe₂ (structure by analogy) and solid Cu₃VTe₄ from the Materials Project. That heat depends on how stable solid VTe₂ really is, for which only a predicted structure was used. The higher the heat at saturation, the less dissolves.", "With the Cu on V1, relaxing moves the nearest atoms: 6 Te by 0.02 Å outwards on average; 2 V by 0.06 Å inwards. The Cu stays on the site, and as nearest neighbours has 6 Te at 2.73 to 2.87 Å and 2 V at 3.14 Å. By the cell's stress and the host's bulk modulus, each atom of Cu would shrink the crystal by 4.6 Å³, or 19% of a mean atom's volume. The Cu has a moment of 0.11 μB, against the host's. It changes the crystal's net moment by −3.93 μB.", "On V2 the Cu would change the volume by −4.3 Å³, has a moment of 0.16 μB against the host's, and has 6 Te at 2.65 to 3.04 Å and 1 V at 3.22 Å. On Te1 it would change the volume by −9.0 Å³, has next to no moment, and has 4 V at 2.67 to 2.80 Å. On Te2 it would change the volume by −7.3 Å³, has next to no moment, and has 5 V at 2.76 to 3.06 Å.", "No site between the atoms was calculated. Each cell was relaxed again after the Cu had been pushed 0.3 Å off its place, so that no symmetry could hold it. That gained no more than 0.02 eV. A lower form may still have been missed. Zero-point motion and the entropy of vibrations are left out.", "The remaining notes are on the crystal's structure and ground state.", "Its volume ends 10% larger and its cell's b ends 8% longer than in the measured structure from which it began, which is beyond the usual error.", "Learned potentials relaxed some other structures of this formula and put them higher, and DFT didn't calculate them, so one may still be lower.", "The magnetic order is undecided, since the lowest states are too close to rank with confidence."]}, "run_times": {"this_property": ["Choice of a supercell: 3 s on 16 vCPUs (AMD EPYC).", "r²SCAN single point (7 atoms, 1,080 k-points, spin-polarised): 72 s on 16 vCPUs (AMD EPYC).", "r²SCAN single point, 17 runs (spin-polarised): from 47 s (56 atoms, 18 k-points) to 8.8 min (56 atoms, 135 k-points) on 16 vCPUs, summing to 58 min.", "r²SCAN relaxation in a fixed cell, 12 runs (56 atoms, 18 k-points, spin-polarised): from 68 s (4 steps) to 5.2 min (9 steps) on 16 vCPUs (AMD EPYC), summing to 36 min.", "Together these used 25 vCPU-hours.", "Its runs, timed or not, include those on the perfect crystal, but not any shared ones behind its elements' energies and its competing phases."]}}